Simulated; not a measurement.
{"property": "hyperfine couplings of a paramagnetic defect, as ESR and ENDOR would see them", "host": "4H-SiC", "formula": "SiC", "defect": "P on a site of Si next to an interstitial F", "symbol": "P_Si–F_i", "charge": 1, "spin_S": "1/2", "lies_on": "the quasi-cubic site of Si", "method": "Every coupling is calculated by DFT, and not measured, in the plane-wave PAW program VASP 6.6.1 (a patched build), with the tensors as in Szász, Hornos, Marsman and Gali (Phys. Rev. B 88, 075202). Each is under its method's name: the screened hybrid HSE06; DD-PBE0, an unscreened hybrid with a share of 1/ε∞ = 0.151 of exact exchange (with ε∞ from r²SCAN in our DFT code); the meta-GGA r²SCAN; or the GGA PBEsol. With less exact exchange a trapped carrier tends to spread further. The cell has 160 sites, on r²SCAN's lattice from our DFT code, with the Γ point alone, a cutoff of 400 eV and the PAW files C, F, P_GW and Si_GW. The starting structure and the spin came from an earlier search over sites, shapes and spins, in r²SCAN and HSE06 in our DFT code. HSE06 relaxed it at that spin, aiming at forces under 0.05 eV/Å. Each method was then made self-consistent at that one structure and spin, from HSE06's orbitals. To show the one k-point's error, which is probably smaller in the hybrids, PBEsol was also run on a 2×2×2 Monkhorst–Pack mesh. The contact term includes VASP's perturbative term for the core's polarisation at C and F, which VASP finds with a GGA's potential in every method. It leaves out the frozen core's polarisation at P and Si. The calculation is scalar-relativistic, with no spin–orbit coupling, and so has no g shift and no orbital term. It has no vibrations either. Nuclear spins, moments and abundances are from EasySpin's table, after Stone (IAEA INDC(NDS)-0658 and 0650).", "lab_check": "For nuclei other than transition-metal guests' own, the method passed its check against 73 measured couplings of 45 centres: HSE06's median error in a coupling's size was 7%, with 65 within 30%. DD-PBE0's was 7%, r²SCAN's 10% and PBEsol's 19%. HSE06's median error in 16 measured quadrupole couplings' sizes was 8%, and 58 of 71 centres had the point group of their source's model. Signs weren't checked, and many of the measured values were read from abstracts or from others' tables. Another 8 measured centres have no finished calculation.", "known_error": "In tests in HSE06 on a few centres, the largest coupling of the atom with the most spin changed by up to 7% in a cell twice as large (5 centres, in SiC, AlN, Si₃N₄ and HfO₂), by up to 3% with a higher cutoff and finer grids (9 centres), and by under 1% when relaxed further (10). In the first two of those tests, weaker couplings changed by up to 11% and 6%. All of those were at the Γ point. For five more centres in smaller cells of InGaZnO₄, In₂O₃ and ZnO, three of them at a mean-value point, the higher cutoff and finer grids changed none by over 4%. In narrower gaps the spin reaches further, and the errors are larger: for Se⁺ in Si, in PBEsol, 512 sites on a mesh changed the nearest Si's coupling by about 20%, and a weaker one by over a factor of two. Each PAW file was tested on a few small radicals or free ions, against all-electron X2C in PySCF in the same functional, with the coupling's operator by our own code. Each isotope below has VASP's error in a for the worst test with s-like spin, and for the worst with pure p or d spin, whose a comes from polarisation alone, where there was such a test. Those errors are percentages of the all-electron HSE06 value, and a positive one lies on the side away from zero. With p or d spin, much of r²SCAN's and PBEsol's difference from HSE06 in a is this error in the core's treatment, so b and the atoms' spins compare the functionals more fairly. The field gradients weren't tested in that way. Quadrupole couplings of B, Zn, Ga, Ge and In may be somewhat off. Searching 61 defects again, with three times the random moves, found a lower state at 7 of their 183 stable charges (4%).", "definitions": "Couplings are for H = S·A·I, with the state's whole spin S, and include the sign of the isotope's magnetic moment. The isotropic part a is the contact term. The axial part b is half of the dipolar principal value of largest size, so an axial tensor has a + 2b along its axis and a − b across it. At g = 2, 28.0 MHz splits a line by 1 mT. Vzz is the electric field gradient's principal value of largest size, and η is |Vxx − Vyy|/|Vzz|. In the methods other than HSE06, b and Vzz are from the principal values whose axes lie nearest to HSE06's. An atom's spin is the net spin, in electrons, of all the space that is nearer to it than to any other atom, so a vacancy's is shared among its neighbours. The parts by angular momentum are those within its PAW sphere, which misses much of a diffuse orbital and can take in some of a neighbour's. Places are in Å from the defect's middle. They and the axes are in the Cartesian frame of the primitive cell below. A small v is a vacancy.", "notes": ["In the search this charge was never the lowest, at any Fermi level in the gap, so it would be seen only out of equilibrium, as after light or irradiation."], "structure_in_HSE06": {"in_words": "One F lies between the sites, with 1 Si at 1.64 Å and 1 C at 2.02 Å. One P lies on a 4-fold site of Si, with 4 C at 1.77 to 1.84 Å. Those two atoms are 2.44 Å apart. Of the host's other atoms, these have drawn apart: Si–C from 1.90 to 2.93 Å.", "atoms_as_element_x_y_z_spin": ["F -0.30 -0.76 -0.91 0.09", "P 0.30 0.76 0.91 0.01", "Si -1.18 -0.23 -2.18 0.01", "C -1.25 -0.08 0.74 0.68", "C 0.32 0.75 2.71 0.02", "C 0.27 2.42 0.18 0.01", "C 1.77 -0.10 0.21 0.01", "C -1.30 -2.04 -2.56 0.00", "Si 0.25 -2.85 -1.76 0.00", "C 0.33 0.79 -2.54 0.00", "Si 1.80 -0.14 -1.77 0.00", "Si -1.25 -1.97 0.90 0.00", "C 0.26 -2.86 0.17 0.00"]}, "spin_on_all_atoms_by_element": {"HSE06": {"C": 0.84, "F": 0.09, "P": 0.01, "Si": 0.07}, "DD-PBE0": {"C": 0.82, "F": 0.09, "P": 0.01, "Si": 0.07}, "r²SCAN": {"C": 0.84, "F": 0.09, "P": 0.01, "Si": 0.06}, "PBEsol": {"C": 0.8, "F": 0.09, "P": 0.01, "Si": 0.1}, "PBEsol on the mesh": {"C": 0.8, "F": 0.09, "P": 0.01, "Si": 0.1}}, "isotopes": {"¹⁹F": {"I": "1/2", "γ/2π_MHz/T": 40.078, "natural_abundance_percent": 100.0, "tests_on_radicals": {"with s-like spin": {"all_electron_a_in_HSE06_MHz": 999, "VASP's_error_percent": {"HSE06": -1, "r²SCAN": 7, "PBEsol": 0}}, "with pure p spin": {"all_electron_a_in_HSE06_MHz": 153, "VASP's_error_percent": {"HSE06": 32, "r²SCAN": 205, "PBEsol": 59}}, "VASP's_error_in_b_in_HSE06_percent": 1}}, "³¹P": {"I": "1/2", "γ/2π_MHz/T": 17.251, "natural_abundance_percent": 100.0, "tests_on_radicals": {"with s-like spin": {"all_electron_a_in_HSE06_MHz": 1159, "VASP's_error_percent": {"HSE06": 2, "r²SCAN": -4, "PBEsol": 3}}, "with pure p spin": {"all_electron_a_in_HSE06_MHz": 131, "VASP's_error_percent": {"HSE06": 14, "r²SCAN": -21, "PBEsol": 31}}, "VASP's_error_in_b_in_HSE06_percent": -1}}, "¹³C": {"I": "1/2", "γ/2π_MHz/T": 10.708, "natural_abundance_percent": 1.07, "tests_on_radicals": {"with s-like spin": {"all_electron_a_in_HSE06_MHz": 288, "VASP's_error_percent": {"HSE06": 1, "r²SCAN": 9, "PBEsol": 5}}, "with pure p spin": {"all_electron_a_in_HSE06_MHz": 83.2, "VASP's_error_percent": {"HSE06": 5, "r²SCAN": 40, "PBEsol": 19}}, "VASP's_error_in_b_in_HSE06_percent": 3}}, "²⁹Si": {"I": "1/2", "γ/2π_MHz/T": -8.465, "natural_abundance_percent": 4.6832, "tests_on_radicals": {"with s-like spin": {"all_electron_a_in_HSE06_MHz": -416, "VASP's_error_percent": {"HSE06": 1, "r²SCAN": -5, "PBEsol": 2}}, "with pure p spin": {"all_electron_a_in_HSE06_MHz": -145, "VASP's_error_percent": {"HSE06": 3, "r²SCAN": -15, "PBEsol": 8}}, "VASP's_error_in_b_in_HSE06_percent": -1}}}, "about_the_shells": "No symmetry was imposed on the runs. The approximate point group has those of the crystal's operations that keep the nearby atoms within 0.07 Å (0.2 Å in a flexible network, if its bonds match), and the main spins and their couplings within 15%, in HSE06 or on a mesh if one was run. Spins and tensors are averaged over it, since the supercell and its k-point often have less symmetry than the defect. Where they split like nuclei by more than that, the group found is too low. A shell is the nuclei of one element that lie about as far from the defect's middle and whose principal values match within about 5% of the largest, by symmetry or by chance. Its values are their mean, and its place, neighbours and axis are those of one of them. Only the defect's own atoms, those with the most spin and the most strongly coupled are given, and none that lies nearly as close to the defect's image in the next cell. The values are for one frozen structure, whose spin can be gathered on fewer atoms than ESR finds. A real centre that hops or tunnels between like distortions shows their average, and one on another of the host's sites may differ.", "approximate_point_group": "C1", "shells": [{"nucleus": "¹⁹F", "count": 1, "role": "the defect's own", "place_Å": "-0.30 -0.76 -0.91", "from_the_nearest_atom_with_the_most_spin_Å": 2.02, "neighbours": "1 Si at 1.64 Å", "spin_on_each_atom": {"HSE06": 0.087, "DD-PBE0": 0.088, "r²SCAN": 0.087, "PBEsol": 0.091, "PBEsol on the mesh": 0.091}, "spin_in_its_sphere_in_HSE06": {"s": 0.007, "p": 0.063}, "isotropic_a_MHz": {"HSE06": 705, "DD-PBE0": 683, "r²SCAN": 712, "PBEsol": 645, "PBEsol on the mesh": 627}, "core's_part_of_a_in_HSE06_MHz": -94.0, "axial_b_MHz": {"HSE06": 152, "DD-PBE0": 153, "r²SCAN": 152, "PBEsol": 154, "PBEsol on the mesh": 154}, "principal_values_in_HSE06_MHz": [1008, 554, 553], "axis_of_b_in_HSE06": "-0.59 0.42 0.69"}, {"nucleus": "³¹P", "count": 1, "role": "the defect's own", "place_Å": "0.30 0.76 0.91", "from_the_nearest_atom_with_the_most_spin_Å": 1.77, "neighbours": "4 C at 1.77 to 1.84 Å", "spin_on_each_atom": {"HSE06": 0.01, "DD-PBE0": 0.012, "r²SCAN": 0.008, "PBEsol": 0.015, "PBEsol on the mesh": 0.015}, "spin_in_its_sphere_in_HSE06": {"s": -0.002, "p": -0.013, "d": 0.017}, "isotropic_a_MHz": {"HSE06": -27.4, "DD-PBE0": -17.2, "r²SCAN": -17.3, "PBEsol": -1.22, "PBEsol on the mesh": -0.06}, "axial_b_MHz": {"HSE06": -3.18, "DD-PBE0": -2.89, "r²SCAN": -3.59, "PBEsol": -2.54, "PBEsol on the mesh": -2.56}, "principal_values_in_HSE06_MHz": [-33.8, -24.5, -24.0], "axis_of_b_in_HSE06": "0.89 0.46 -0.02"}, {"nucleus": "¹³C", "count": 1, "role": "the one with the most spin in HSE06", "place_Å": "-1.25 -0.08 0.74", "neighbours": "1 P at 1.77 Å, 2 Si at 1.83 to 1.90 Å and 1 F at 2.02 Å", "spin_on_each_atom": {"HSE06": 0.68, "DD-PBE0": 0.659, "r²SCAN": 0.679, "PBEsol": 0.598, "PBEsol on the mesh": 0.603}, "spin_in_its_sphere_in_HSE06": {"s": 0.025, "p": 0.371}, "isotropic_a_MHz": {"HSE06": 84.6, "DD-PBE0": 75.5, "r²SCAN": 140, "PBEsol": 61.5, "PBEsol on the mesh": 61.9}, "core's_part_of_a_in_HSE06_MHz": -78.2, "axial_b_MHz": {"HSE06": 66.7, "DD-PBE0": 65.2, "r²SCAN": 68.6, "PBEsol": 58.5, "PBEsol on the mesh": 59.0}, "principal_values_in_HSE06_MHz": [218, 18.3, 17.5], "axis_of_b_in_HSE06": "-0.12 0.11 0.99"}, {"nucleus": "¹³C", "count": 1, "place_Å": "-2.83 0.74 2.74", "from_the_nearest_atom_with_the_most_spin_Å": 2.68, "neighbours": "4 Si at 1.87 to 1.89 Å", "spin_on_each_atom": {"HSE06": 0.059, "DD-PBE0": 0.061, "r²SCAN": 0.06, "PBEsol": 0.067, "PBEsol on the mesh": 0.065}, "spin_in_its_sphere_in_HSE06": {"s": 0.006, "p": 0.031}, "isotropic_a_MHz": {"HSE06": 37.8, "DD-PBE0": 36.6, "r²SCAN": 41.6, "PBEsol": 34.5, "PBEsol on the mesh": 33.7}, "core's_part_of_a_in_HSE06_MHz": -5.64, "axial_b_MHz": {"HSE06": 6.01, "DD-PBE0": 6.21, "r²SCAN": 6.31, "PBEsol": 6.7, "PBEsol on the mesh": 6.47}, "principal_values_in_HSE06_MHz": [49.8, 31.9, 31.7], "axis_of_b_in_HSE06": "-0.41 0.18 0.89"}, {"nucleus": "²⁹Si", "count": 1, "place_Å": "-2.86 0.78 0.86", "from_the_nearest_atom_with_the_most_spin_Å": 1.83, "neighbours": "4 C at 1.83 to 1.88 Å", "spin_on_each_atom": {"HSE06": 0.013, "DD-PBE0": 0.015, "r²SCAN": 0.009, "PBEsol": 0.019, "PBEsol on the mesh": 0.019}, "spin_in_its_sphere_in_HSE06": {"s": -0.004, "p": -0.009, "d": 0.015}, "isotropic_a_MHz": {"HSE06": 32.6, "DD-PBE0": 29.2, "r²SCAN": 32.8, "PBEsol": 22.0, "PBEsol on the mesh": 22.4}, "axial_b_MHz": {"HSE06": 0.7, "DD-PBE0": 0.57, "r²SCAN": 0.54, "PBEsol": 0.29, "PBEsol on the mesh": 0.3}, "principal_values_in_HSE06_MHz": [34.0, 32.1, 31.6], "axis_of_b_in_HSE06": "-0.24 0.28 0.93"}, {"nucleus": "²⁹Si", "count": 1, "place_Å": "-4.36 1.63 3.33", "from_the_nearest_atom_with_the_most_spin_Å": 4.39, "neighbours": "4 C at 1.87 to 1.89 Å", "spin_on_each_atom": {"HSE06": 0.014, "DD-PBE0": 0.015, "r²SCAN": 0.015, "PBEsol": 0.016, "PBEsol on the mesh": 0.016}, "spin_in_its_sphere_in_HSE06": {"s": 0.002, "p": 0.007, "d": 0.002}, "isotropic_a_MHz": {"HSE06": -15.8, "DD-PBE0": -15.9, "r²SCAN": -18.0, "PBEsol": -15.8, "PBEsol on the mesh": -18.8}, "axial_b_MHz": {"HSE06": -2.76, "DD-PBE0": -2.85, "r²SCAN": -2.91, "PBEsol": -3.04, "PBEsol on the mesh": -2.9}, "principal_values_in_HSE06_MHz": [-21.4, -13.3, -12.9], "axis_of_b_in_HSE06": "0.83 -0.49 -0.26"}, {"nucleus": "¹³C", "count": 1, "place_Å": "0.32 0.75 2.71", "from_the_nearest_atom_with_the_most_spin_Å": 2.65, "neighbours": "1 P at 1.80 Å and 3 Si at 1.89 to 1.93 Å", "spin_on_each_atom": {"HSE06": 0.024, "DD-PBE0": 0.025, "r²SCAN": 0.024, "PBEsol": 0.026, "PBEsol on the mesh": 0.026}, "spin_in_its_sphere_in_HSE06": {"s": 0.002, "p": 0.012}, "isotropic_a_MHz": {"HSE06": 15.6, "DD-PBE0": 14.9, "r²SCAN": 16.8, "PBEsol": 13.7, "PBEsol on the mesh": 13.1}, "core's_part_of_a_in_HSE06_MHz": -2.17, "axial_b_MHz": {"HSE06": 2.88, "DD-PBE0": 2.9, "r²SCAN": 2.97, "PBEsol": 2.95, "PBEsol on the mesh": 2.95}, "principal_values_in_HSE06_MHz": [21.3, 12.8, 12.6], "axis_of_b_in_HSE06": "0.51 0.18 0.84"}, {"nucleus": "²⁹Si", "count": 1, "place_Å": "-1.25 -1.97 0.90", "from_the_nearest_atom_with_the_most_spin_Å": 1.9, "neighbours": "4 C at 1.86 to 1.90 Å", "spin_on_each_atom": {"HSE06": 0.0, "DD-PBE0": 0.001, "r²SCAN": -0.003, "PBEsol": 0.003, "PBEsol on the mesh": 0.003}, "spin_in_its_sphere_in_HSE06": {"s": -0.002, "p": -0.008, "d": 0.005}, "isotropic_a_MHz": {"HSE06": 13.5, "DD-PBE0": 10.7, "r²SCAN": 13.6, "PBEsol": 6.15, "PBEsol on the mesh": 7.08}, "axial_b_MHz": {"HSE06": 0.72, "DD-PBE0": 0.61, "r²SCAN": 0.9, "PBEsol": 0.45, "PBEsol on the mesh": 0.48}, "principal_values_in_HSE06_MHz": [14.9, 12.9, 12.6], "axis_of_b_in_HSE06": "0.00 1.00 -0.04"}], "agreement_between_methods": {"about": "Each is against HSE06. The overlap is 1 − Σ|s − s′|/Σ(|s| + |s′|) over all atoms, and is 1 where their spins are the same. The counts and the mean are over the shells above that have a principal value of 5 MHz or more in HSE06, and the mean is of the changes' sizes, in the principal value whose axis lies nearest to that of HSE06's largest.", "DD-PBE0": {"overlap_of_the_atoms'_spins": 0.98, "shells_with_the_same_sign_of_a": "8 of 8", "same_strongest_shell": true, "mean_change_in_the_largest_principal_value_percent": 9}, "r²SCAN": {"overlap_of_the_atoms'_spins": 0.99, "shells_with_the_same_sign_of_a": "8 of 8", "same_strongest_shell": true, "mean_change_in_the_largest_principal_value_percent": 11}, "PBEsol": {"overlap_of_the_atoms'_spins": 0.92, "shells_with_the_same_sign_of_a": "8 of 8", "same_strongest_shell": true, "mean_change_in_the_largest_principal_value_percent": 26}}, "host_crystal": {"space_group": "P6_3mc", "primitive_cell_Å": ["3.0779 0.0000 0.0000", "-1.5390 2.6655 0.0000", "0.0000 0.0000 10.0772"], "supercell_matrix": [[0, 4, 0], [2, -1, -1], [-5, -2, 0]], "nearest_image_Å": 12.3}, "run_times": ["a rough start in PBEsol or PBEsol+U, an HSE06 relaxation, and the couplings in HSE06 and then in the three other methods, and in PBEsol on a mesh, in VASP (161 atoms): 5,586 s on 16 vCPUs (AMD EPYC)."]}